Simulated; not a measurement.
{"molecule": "AuCl", "what": "How gold monochloride ionises, takes up an electron and breaks into ions, in the gas", "formula": "AuCl", "about": "Each species is calculated as one molecule in vacuum, in its lowest form found. Molecules are chosen to fill series, and some have never been made.", "series": ["The ions of MCl, in the gas", "The ions of AuX, in the gas", "The ions of AuClₙ, in the gas", "Ions by the loss of Cl from MCl, in the gas", "Ions by the loss of X from AuX, in the gas", "Ions by the loss of Cl from AuClₙ, in the gas"], "method": {"program": "PySCF 2.15.1, with density fitting. Our own code converges most of its orbitals, by direct minimisation, moves the atoms, and does some of its sums in a faster order.", "structures": "Relaxed in ωB97X-D3(BJ) and def2-TZVP (def2-SVP on C and H past 12 atoms), with core potentials beyond Kr, and with diffuse s and p functions for an anion. Differences of its forces gave the harmonic vibrations. Hirshfeld's charges and spins rest on spherical, spin-restricted Hartree–Fock atoms in their ground configurations, with fractional fillings.", "search": "A neutral's shapes, conformers and spins were searched with the learned potential OrbMol-v2, and then with DFT. Each ion was relaxed in its likely spins, first in def2-SVP, from the neutral's structure, from forms that the potential proposed and, with up to 8 atoms, from stretched and bent ones. It's the lowest form that any start reached, even if its bonds changed. Other isomers weren't searched for, and may lie lower.", "energies": "Differences of single points on those structures, with all electrons and scalar relativity (X2C), in x2c-TZVPPall with diffuse s, p and d functions (on H, x2c-TZVPall with a diffuse s). Each electronic state is the lowest found in ωB97X-D3(BJ), and the other methods start from it. Open shells are unrestricted, and so is a singlet where that was found to lower it. The main method is ωB97M-V, whose VV10 term is added after convergence, and B2GP-PLYP is a double hybrid. Each species has the spin that is lowest in ωB97M-V, unless all three other functionals put another lower. PBE0, and r²SCAN more so, tend to spread a hole or an extra electron too widely, which makes such ions too stable. An anion counts only if it holds its electron, in ωB97M-V and at its own structure, since the energy of one that doesn't depends on the basis.", "CCSD(T)": "On BHandHLYP's determinant of the same state, in x2c-QZVPPall with diffuse s to f functions (on H, x2c-TZVPPall with diffuse s and p). The empty orbitals are cut to the natural ones with fillings over about 10⁻⁴, and MP2 adds the rest. The valence is correlated, with the outer core of groups 1 to 12 and the filled d shell of groups 13 and 14. It isn't extrapolated to a complete basis.", "shared_terms": "Every method's value includes the same spin–orbit shift, from two-component X2C with Boettger's screening, in a split-valence basis, with 30% exact and 70% non-collinear Slater exchange, whose spin part is scaled where a transition metal's spin would otherwise change. In tests that scaling itself lowered a state by up to 0.14 eV (2% of an ionisation energy), and which states had it isn't recorded. The shift can also miss much of a degenerate level's lowering, which matters most in small radicals of heavy metals. Adiabatic values and thresholds are for 0 K, with the same unscaled zero-point energies. Vertical ones have none. An affinity is positive where the anion lies below the neutral.", "neutrals_whose_search_was_refined_in_PBE0-D3(BJ)_in_dft": ["AuCl"]}, "checks_against_measurements": ["On 24 measured vertical ionisation energies of transition metals' compounds (d⁰ and d¹⁰ halides and oxides, metallocenes and two carbonyls), ωB97M-V is off by a mean of 0.22 eV (2.3%), which passes the limit of 5% that was set beforehand, as do its trends. It had no case like this one, so this counts as unchecked.", "On 23 measured adiabatic ionisation energies of transition metals' compounds (small oxides, carbonyls, Cp compounds and three monofluorides), ωB97M-V is off by a mean of 0.22 eV (2.9%), which passes the limit of 5% that was set beforehand, as do its trends. It had no case like this one, so this counts as unchecked.", "On 36 measured adiabatic electron affinities of transition metals' compounds (mostly oxides and carbonyls, with only two halides), ωB97M-V is off by a mean of 0.20 eV (9.8%), which passes the limit of 12% that was set beforehand, as do its trends. Its mean signed error is -5.6%, and its largest is 0.82 eV. Its differences between related molecules are 32% off, and 71 of the 72 that are clearly not zero have the right sign. The other methods' mean errors are PBE0-D3(BJ) 9.5% on 36, r²SCAN-D4 10.7% on 36, B2GP-PLYP-D3(BJ) 18.5% on 36, CCSD(T) 4.9% on 30.", "On 14 measured vertical detachment energies (two thirds of them of metal halides' closed-shell anions), ωB97M-V is off by a mean of 0.13 eV (2.7%), but that is too few to judge. It gave no value for 1 more. Its mean signed error is -2.0%, and its largest is 0.22 eV. Its differences between related molecules are 17% off, and 5 of the 5 that are clearly not zero have the right sign. The other methods' mean errors are PBE0-D3(BJ) 11.1% on 14, r²SCAN-D4 15.0% on 14, B2GP-PLYP-D3(BJ) 5.4% on 14, CCSD(T) 1.2% on 14.", "On 16 measured thresholds of dissociative ionisation (of halomethanes, three hydrides and three carbonyls), ωB97M-V is off by a mean of 0.25 eV (2.1%), which passes the limit of 3% that was set beforehand, as do its trends. It had no case like this one, so this counts as unchecked.", "Vertical affinities and the other thresholds have no check of their own."], "check_of_the_search": "120 of these molecules, of up to 25 atoms, were drawn at random and calculated again from other starts, with twice the search. Of 63 main-group ones, 59 kept their ionisation energies and adiabatic affinity within 0.05 eV (about 0.5% of an ionisation energy), and in 1 a value changed by over 0.2 eV or only one search found the ion. Of 57 with a transition metal, 54 kept their ionisation energies and adiabatic affinity within 0.05 eV (about 0.5% of an ionisation energy), and in none a value changed by over 0.2 eV or only one search found the ion.", "check_in_a_second_code": "Psi4 1.11 repeated ωB97M-V's single points for 56 small molecules drawn at random, from its own first guess and with no search for the electronic state. Of 99 adiabatic ionisation energies and affinities, 88 agree within 0.02 eV (about 0.2% of an ionisation energy, or 1% of an affinity), and 9 differ by over 0.1 eV. In 8 of those Psi4's total energies are the higher, as they would be if it stopped in a higher state. The median difference is 0.3 meV. ", "doubts": ["Some of these results are doubtful; see the notes after them."], "ionisation": {"vertical_ionisation_energy": {"eV": {"ωB97M-V": 10.28, "PBE0-D3(BJ)": 10.27, "r²SCAN-D4": 10.27, "B2GP-PLYP-D3(BJ)": 10.39, "CCSD(T)": 10.39}, "agreement": "They agree on its sign, and span 0.12 eV (1% of ωB97M-V's).", "of_which_eV": {"spin–orbit": -0.15}}, "adiabatic_ionisation_energy": {"eV": {"ωB97M-V": 10.28, "PBE0-D3(BJ)": 10.27, "r²SCAN-D4": 10.28, "B2GP-PLYP-D3(BJ)": 10.39, "CCSD(T)": 10.39}, "agreement": "They agree on its sign, and span 0.12 eV (1% of ωB97M-V's).", "of_which_eV": {"zero-point": 0.0, "spin–orbit": -0.14}}, "the_ion's_relaxation_from_the_neutral's_structure_in_ωB97M-V_eV": 0.0, "the_orbital_that_is_emptied_in_ωB97M-V": {"percent_on": {"Cl 3p": 81, "Au 5d": 18}, "rms_radius_Å": 1.5, "without_that_electron_it_is_a": "doublet"}}, "attachment": {"vertical_electron_affinity": {"eV": {"ωB97M-V": 1.89, "PBE0-D3(BJ)": 2.01, "r²SCAN-D4": 2.18, "B2GP-PLYP-D3(BJ)": 2.02, "CCSD(T)": 2.05}, "agreement": "They agree on its sign, and span 0.29 eV (15% of ωB97M-V's).", "of_which_eV": {"spin–orbit": 0.02}}, "adiabatic_electron_affinity": {"eV": {"ωB97M-V": 2.02, "PBE0-D3(BJ)": 2.11, "r²SCAN-D4": 2.27, "B2GP-PLYP-D3(BJ)": 2.13, "CCSD(T)": 2.15}, "agreement": "They agree on its sign, and span 0.25 eV (12% of ωB97M-V's).", "of_which_eV": {"zero-point": 0.01, "spin–orbit": 0.02}}, "anion's_vertical_detachment_energy": {"eV": {"ωB97M-V": 2.22, "PBE0-D3(BJ)": 2.35, "r²SCAN-D4": 2.54, "B2GP-PLYP-D3(BJ)": 2.37, "CCSD(T)": 2.39}, "agreement": "They agree on its sign, and span 0.32 eV (14% of ωB97M-V's).", "of_which_eV": {"spin–orbit": 0.03}}, "the_ion's_relaxation_from_the_neutral's_structure_in_ωB97M-V_eV": -0.13, "the_extra_electron's_orbital_in_the_relaxed_anion_in_ωB97M-V": {"percent_on": {"Au 6s": 66, "Cl 3p": 17, "Au 5d": 4, "beyond the free atoms' filled and partly filled shells": 10}, "rms_radius_Å": 2.1, "without_that_electron_it_is_a": "singlet"}}, "breaking": {"a_threshold_is": "The least energy that an electron has to bring, for two parts at rest in their lowest forms. An ion can appear later than that, since no barrier or rate of breaking is calculated, and attachment happens only at the molecule's resonances, which aren't calculated either. A negative threshold means that the step gives out energy. To break a bond into neutrals or an ion pair, an electron usually has to excite the molecule first, which can take several eV more than the energy given. Only the breaks that are listed were calculated, and another, such as one within a ligand or the loss of H2 or HX, may need less.", "breaks": [{"parts": [{"species": "Au", "name": "gold atom", "spins": {"Au": "doublet", "Au⁺": "singlet", "Au⁻": "singlet"}, "in_ωB97M-V_eV": {"adiabatic ionisation energy": 8.91, "adiabatic electron affinity": 1.87}}, {"species": "Cl", "name": "chlorine atom", "spins": {"Cl": "doublet", "Cl⁺": "triplet", "Cl⁻": "singlet"}, "in_ωB97M-V_eV": {"adiabatic ionisation energy": 12.99, "adiabatic electron affinity": 3.59}}], "thresholds": [{"bond dissociation energy at 0 K": "AuCl → Au + Cl", "eV": {"ωB97M-V": 2.96, "PBE0-D3(BJ)": 2.91, "r²SCAN-D4": 3.05, "B2GP-PLYP-D3(BJ)": 2.84, "CCSD(T)": 2.88}, "agreement": "They agree on its sign, and span 0.21 eV (7% of ωB97M-V's).", "of_which_eV": {"zero-point": -0.02, "spin–orbit": 0.01}}, {"dissociative ionisation": "e⁻ + AuCl → Au⁺ + Cl + 2 e⁻", "eV": {"ωB97M-V": 11.87, "PBE0-D3(BJ)": 12.19, "r²SCAN-D4": 12.65, "B2GP-PLYP-D3(BJ)": 12.07, "CCSD(T)": 12.04}, "agreement": "They agree on its sign, and span 0.78 eV (7% of ωB97M-V's).", "of_which_eV": {"zero-point": -0.02, "spin–orbit": 0.03}, "dissociation_energy_of_AuCl⁺_into_these_in_ωB97M-V_eV": 1.59}, {"dissociative ionisation": "e⁻ + AuCl → Au + Cl⁺ + 2 e⁻", "eV": {"ωB97M-V": 15.95, "PBE0-D3(BJ)": 15.88, "r²SCAN-D4": 16.08, "B2GP-PLYP-D3(BJ)": 15.72, "CCSD(T)": 15.78}, "agreement": "They agree on its sign, and span 0.36 eV (2% of ωB97M-V's).", "of_which_eV": {"zero-point": -0.02, "spin–orbit": 0.03}, "dissociation_energy_of_AuCl⁺_into_these_in_ωB97M-V_eV": 5.67}, {"dissociative attachment": "e⁻ + AuCl → Au⁻ + Cl", "eV": {"ωB97M-V": 1.09, "PBE0-D3(BJ)": 0.85, "r²SCAN-D4": 0.78, "B2GP-PLYP-D3(BJ)": 0.7, "CCSD(T)": 0.6}, "agreement": "They agree on its sign, and span 0.49 eV (45% of ωB97M-V's).", "of_which_eV": {"zero-point": -0.02, "spin–orbit": -0.02}, "dissociation_energy_of_AuCl⁻_into_these_in_ωB97M-V_eV": 3.11}, {"dissociative attachment": "e⁻ + AuCl → Au + Cl⁻", "eV": {"ωB97M-V": -0.62, "PBE0-D3(BJ)": -0.61, "r²SCAN-D4": -0.52, "B2GP-PLYP-D3(BJ)": -0.67, "CCSD(T)": -0.64}, "agreement": "They agree on its sign, and span 0.15 eV (24% of ωB97M-V's).", "of_which_eV": {"zero-point": -0.02, "spin–orbit": 0.05}, "dissociation_energy_of_AuCl⁻_into_these_in_ωB97M-V_eV": 1.4}, {"ion pair": "e⁻ + AuCl → Au⁺ + Cl⁻ + e⁻", "eV": {"ωB97M-V": 8.28, "PBE0-D3(BJ)": 8.67, "r²SCAN-D4": 9.08, "B2GP-PLYP-D3(BJ)": 8.56, "CCSD(T)": 8.52}, "agreement": "They agree on its sign, and span 0.80 eV (10% of ωB97M-V's).", "of_which_eV": {"zero-point": -0.02, "spin–orbit": 0.07}}]}], "notes": ["In ωB97M-V the lowest dissociative ionisation here is e⁻ + AuCl → Au⁺ + Cl + 2 e⁻, at 11.87 eV. It's the lowest in the other methods too.", "In ωB97M-V the lowest dissociative attachment here is e⁻ + AuCl → Au + Cl⁻, at -0.62 eV. It's the lowest in the other methods too."]}, "structures": [{"species": "AuCl", "spin": "singlet", "in_ωB97X-D3(BJ)": {"parts": [{"part": "Au", "count": 1, "Hirshfeld_charge_e": 0.3}, {"part": "Cl", "count": 1, "distances_Å": {"Au–Cl": 2.235}, "Hirshfeld_charge_e": -0.3}], "zero_point_energy_eV": 0.023, "harmonic_wavenumbers_cm⁻¹": "372", "atoms_Å": "Au 0.000 0.000 0.000; Cl 0.397 0.908 2.003"}}, {"species": "AuCl⁺", "spin": "doublet", "⟨S²⟩_in_ωB97M-V": 0.76, "spins_relaxed": ["doublet", "quartet"], "starts_relaxed": {"by DFT": 5}, "in_ωB97X-D3(BJ)": {"parts": [{"part": "Au", "count": 1, "Hirshfeld_charge_e": 0.72, "Hirshfeld_spin": 0.18}, {"part": "Cl", "count": 1, "distances_Å": {"Au–Cl": 2.241}, "Hirshfeld_charge_e": 0.28, "Hirshfeld_spin": 0.82}], "zero_point_energy_eV": 0.018, "harmonic_wavenumbers_cm⁻¹": "297", "atoms_Å": "Au 0.000 0.000 0.000; Cl 0.402 0.957 1.986"}}, {"species": "AuCl⁻", "spin": "doublet", "⟨S²⟩_in_ωB97M-V": 0.75, "starts_relaxed": {"by DFT": 4}, "in_ωB97X-D3(BJ)": {"parts": [{"part": "Au", "count": 1, "Hirshfeld_charge_e": -0.43, "Hirshfeld_spin": 0.85}, {"part": "Cl", "count": 1, "distances_Å": {"Au–Cl": 2.418}, "Hirshfeld_charge_e": -0.57, "Hirshfeld_spin": 0.15}], "zero_point_energy_eV": 0.015, "harmonic_wavenumbers_cm⁻¹": "242", "atoms_Å": "Au 0.000 0.000 0.000; Cl 0.384 1.019 2.158"}}], "notes_on_the_results": {"doubts": ["ωB97M-V is 0.49 eV from CCSD(T) for e⁻ + AuCl → Au⁻ + Cl, so the main value is unsure.", "The spin–orbit shift, which is only rough for a transition metal's ions, is 0.15 eV for the vertical ionisation energy (and over 0.1 eV for the adiabatic ionisation energy)."]}, "run_times": ["ωB97X-D3(BJ) relaxations of a neutral species, with its vibrations, and its single points in four functionals and with spin–orbit coupling, and its ions at that structure, its Hartree–Fock orbitals and its dipole in small fields, in PySCF, 3 runs (1 to 2 atoms): 20 to 180 s each on 4 vCPUs (AMD EPYC).", "CCSD(T) in a quadruple-zeta basis, in PySCF, 3 runs (2 atoms): 177 to 224 s each on 8 vCPUs (AMD EPYC, Intel Xeon).", "ωB97X-D3(BJ) relaxations of a cation, with its vibrations, and its single points in four functionals and with spin–orbit coupling, in PySCF, 3 runs (1 to 2 atoms): 14 to 216 s each on 4 vCPUs (AMD EPYC).", "ωB97X-D3(BJ) relaxations of an anion, with its vibrations, and its single points in four functionals and with spin–orbit coupling, in PySCF, 3 runs (1 to 2 atoms): 13 to 223 s each on 4 vCPUs (AMD EPYC).", "CCSD(T) in a quadruple-zeta basis, in PySCF, 6 runs (1 atoms): 6 to 85 s each on 4 vCPUs (AMD EPYC)."]}